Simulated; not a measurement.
{"formula": "BaMn2Ge2", "space_group": "I4/mmm", "property": "electric field gradients and quadrupole couplings", "method": {"name": "r²SCAN", "program": "dft", "known_error": "In our tests on 74 crystals, none a known magnet or with a U, 83 quadrupole couplings lay typically 10% from the measured ones, but small ones can be far off, and in four salts with nearly degenerate d orbitals Fe's Mössbauer splittings were mostly 1.6 to 3 times too large."}, "notes": ["The gradients are for atoms at rest. Vzz is the tensor's principal value of largest size. A coupling is the size of eQVzz/h, for the isotope's tabulated quadrupole moment Q (Stone, IAEA, INDC(NDS)-0833, 2021).", "The gradients are those of the magnetic state, whose order, uneven filling of the orbitals or slight distortion can give a site a gradient or an asymmetry that the structure's symmetry forbids. Where it makes a site's atoms differ, the largest is given. An NQR line leaves out the hyperfine field of that order, which would split it.", "The remaining notes are on the crystal's structure and ground state.", "r²SCAN can give a metal moments that are too large, or that the real one lacks, and can choose the wrong order.", "r²SCAN's large moments on Mn made several metals' volumes over 5% too large in our tests."], "caution": "Some of these results are doubtful; see the notes after them.", "structure": {"cell": {"a": 4.472, "c": 10.969}, "sites": [["Ba", "2a", 0, 0, 0], ["Mn", "4d", 0, 0.5, 0.25], ["Ge", "4e", 0, 0, 0.3729]], "relaxed_in": "r²SCAN", "starting_structure": "a calculated one from the Materials Project"}, "values": {"sites": {"Ba": {"Vzz_1e21_V_per_m2": 0.76, "asymmetry": 0.0, "isotope": "137Ba", "quadrupole_coupling_size_MHz": 4.34, "highest_NQR_line_MHz": 2.17}, "Mn": {"Vzz_1e21_V_per_m2": 1.33, "asymmetry": 0.0, "Vzz_axis": "along c", "isotope": "55Mn", "quadrupole_coupling_size_MHz": 10.6, "highest_NQR_line_MHz": 3.17}, "Ge": {"Vzz_1e21_V_per_m2": 14.4, "asymmetry": 0.0, "isotope": "73Ge", "quadrupole_coupling_size_MHz": 68.1, "highest_NQR_line_MHz": 11.4}}}, "ground_state": {"method": "r²SCAN", "program": "dft", "energy_above_hull_meV_per_atom": 0, "magnetic_order": "antiferromagnetic"}, "notes_on_the_results": {"notes": ["By Löwdin's projections, Mn's d orbitals hold 5.49 electrons, and dxy + dx²−y² − (dxz + dyz)/2 − dz² is +0.02, with z along the axis of Vzz. These counts move charge from anions to cations, so they compare only between sites with like neighbours, and to about 0.03 electron. A positive imbalance makes Vzz more positive, but uneven p orbitals, which aren't counted, often outweigh it.", "At Ba and Ge, a coarser mesh of k-points may change the gradient by up to a quarter, or by 0.04 × 10²¹ V/m² where it is small."]}, "run_times": {"this_property": ["r²SCAN single point with electric field gradients (5 atoms, 3,888 k-points, spin-polarised): 35 s on 16 vCPUs (AMD EPYC).", "r²SCAN single point with electric field gradients (5 atoms, 1,600 k-points, spin-polarised): 47 s on 4 vCPUs (AMD EPYC).", "r²SCAN single point (5 atoms, 864 k-points, spin-polarised): 49 s on 4 vCPUs (AMD EPYC).", "Together these used 16 vCPU-minutes."]}}